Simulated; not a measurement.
{"formula": "Pt", "space_group": "Im-3m", "property": "optical response and colour of a metal", "method": {"name": "r²SCAN", "program": "dft", "known_error": "In our tests on 21 metals, its reflectance near 633 nm missed the measured one by 4 percentage points in the median, but by 19 to 28 in copper, TiN and AuAl₂, and in an earlier test by 38 in VN."}, "notes": ["The spectrum is that of independent particles, without local fields or spin–orbit coupling. The free electrons' damping isn't calculated, but taken as 0.1 eV. The transitions between bands are smeared by 0.1 eV, and their lifetimes, which would smooth peaks and dips, are left out.", "A reflectance is a flat surface's at normal incidence, and the colour is that of its mirror reflection in daylight. They and ε are means over polarisations. The film is free-standing and has that mean ε, and the sunlight is AM1.5G. The sphere is far smaller than the wavelength, and a value for a range is a mean over photon energy.", "The lowest plasmon is taken as the first energy at which ε₁ rises through zero with an ε₂ under 2, or under 5 if that zero is sharp. The strongest peak of energy loss can lie far higher. Over 8 eV ε₁ often grazes zero, so the plasmon can be many eV wide, and another zero could have counted. Its energy hasn't been tested against measurement."], "caution": "The crystal's structure or ground state is in some doubt; see the notes after the results.", "values": {"unscreened_plasma_energy_of_free_electrons_eV": 9.65, "lowest_plasmon_eV": 23.08, "interband_onset_eV": null, "reflectance_percent": {"450 nm": 72, "550 nm": 78, "633 nm": 83, "650 nm": 83}, "permittivity_at_633_nm": {"ε1": -26, "ε2": 15}, "interband_ε2": {"0.5 eV": 35, "0.75 eV": 40, "1 eV": 44, "1.25 eV": 36, "1.5 eV": 25, "2 eV": 14, "3 eV": 8.4, "5 eV": 4.9}, "plasmonic_quality_−ε1/ε2_at_633_nm": 1.7, "colour_CIELAB": {"L*": 91, "a*": 1, "b*": 5, "C*": 5}, "sunlight_absorbed_by_an_opaque_piece_percent": 18, "daylight_through_a_10_nm_film_percent": 22, "absorption_of_a_small_sphere_in_water_um2_per_um3": {"400 to 700 nm": 13, "700 to 1350 nm": 1.5}, "mean_interband_ε2_from_800_to_2500_nm": 37}, "measured": ["Measured on Pt (fcc, Fm-3m): plasma energy 5.15 eV (optical).", "Measured on Pt (Fm-3m): plasma energy 5.15 eV (Drude fit by eye to infrared optical constants)."], "structure": {"cell": {"a": 3.14}, "sites": [["Pt", "2a", 0, 0, 0]], "relaxed_in": "r²SCAN", "starting_structure": "a calculated one from the Alexandria database"}, "ground_state": {"method": "r²SCAN", "program": "dft", "energy_above_hull_meV_per_atom": 95, "magnetic_order": "none"}, "notes_on_the_results": {"notes": ["The mean ε₁ first rises through zero at 5.76 eV, but with an ε₂ of 3.9 that is too damped to count as a plasmon. With such a loss a zero counts only if its width is under a fifth of its energy, and this one's width is 1.43 eV. The lowest zero that is sharp, or has little loss, is the plasmon at 23.08 eV.", "Up to 8 eV, the mean ε₂ of the transitions between bands has local peaks of 44 at 1.0 eV and 5.0 at 6.9 eV. It is already over 1 at 0.3 eV, the lowest energy that is looked at, so no onset is given. A clear window, in which it stays under 1 just above the plasmon, is looked for only where the plasmon lies under 5 eV.", "The absorption of a small sphere of it in water has no strong, clear peak between 0.5 and 5 eV, but rises to 99 μm² per μm³ by 5 eV. The sphere's plasmon needs ε₁ near −3.5 and a small ε₂.", "The remaining notes are on the crystal's structure and ground state.", "Another structure of this formula, a measured one (COD 4334349) in space group Fm-3m, lies 93 meV per atom below the crystal."]}, "run_times": {"this_property": ["r²SCAN single point with independent-particle optics (1 atom, 16×16×16 k-mesh, 21 bands, k·p interpolation between the k-points): 11 s on 4 vCPUs (Intel Xeon)."]}}